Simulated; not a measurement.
{"formula": "TiNiSb", "space_group": "F-43m", "property": "relaxed structure and ground state", "method": {"name": "PBE", "program": "dft", "in_general": "The crystal is relaxed with density functional theory in a plane-wave PAW code, using PBE, a GGA functional, with spin. DFT starts from a learned potential's guess (PET-MAD or PET-OMat) where that lies near the starting structure, and from the starting structure too where the guess goes far. A few collinear magnetic orders are tried wherever a moment survives, and the relaxation keeps the starting symmetry unless such an order lowers it. All this is at 0 K, for perfectly ordered crystals, without zero-point energy, spin–orbit coupling, a Hubbard U or long-range dispersion forces."}, "structure": {"cell": {"a": 5.952}, "sites": [["Ti", "4a", 0, 0, 0], ["Ni", "4c", 0.25, 0.25, 0.25], ["Sb", "4b", 0.5, 0.5, 0.5]], "relaxed_in": "PBE", "starting_structure": "a measured one from the Crystallography Open Database", "before_relaxation": {"space_group": "F-43m", "cell": {"a": 5.878}, "sites": [["Ti", "4a", 0, 0, 0], ["Ni", "4c", 0.25, 0.25, 0.25], ["Sb", "4b", 0.5, 0.5, 0.5]]}}, "values": {"volume_Å3_per_atom": 17.57, "density_g_per_cm3": 7.19, "formation_energy_eV_per_atom": -0.492, "band_gap_eV": 0.0, "magnetic_order": "none"}, "measured": ["Measured at an unlisted temperature: a = 5.878 Å (Acta Physica Polonica, A 44, 147, 1973; COD 1539550). The relaxed volume is 3.8% larger."], "notes_on_the_results": {"notes": ["Relaxed TiNiSb: space group F-43m, 3 atoms in the primitive cell, 17.57 Å³ per atom, 7.19 g/cm³", "Neighbours: Ti has 4 Ni at 2.58 Å and 6 Sb at 2.98 Å. Ni has 4 Ti at 2.58 Å and 4 Sb at 2.58 Å. Sb has 4 Ni at 2.58 Å and 6 Ti at 2.98 Å.", "Formation energy: −0.492 eV per atom, from hcp Ti (space group P6_3/mmc), ferromagnetic fcc Ni (space group Fm-3m) and rhombohedral Sb (space group R-3m).", "Magnetism: no moments. No lower state came from starting with parallel or opposed spins.", "Band gap (PBE): none, so it is a metal. The density of states at the Fermi level, averaged over about 0.1 eV, is 1.11 per eV per atom."]}, "run_times": {"this_calculation": ["PBE single point, 12 runs: from 1 s (3 atoms, 9×9×9 k-mesh, light settings) to 37 s (6 atoms, 432 k-points, spin-polarised, light settings) on 4 vCPUs, summing to 2.4 min.", "PBE relaxation, 2 runs (3 atoms, 4 steps): 10 s (9×9×9 k-mesh) and 41 s (16×16×16 k-mesh) on 4 vCPUs (Intel Xeon).", "PBE single point with band energies (3 atoms, 1,024 k-points, bands at 145 k-points): 9 s on 4 vCPUs (AMD EPYC).", "Together these used 14 vCPU-minutes."]}}